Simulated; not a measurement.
{"material": "amorphous B₇₀Si₂₂Na₈ oxide", "nominal_atomic_percent": {"B": 27.67, "Na": 3.16, "O": 60.47, "Si": 8.7}, "how_its_cells_were_made": "The learned potential PET-MAD-S 1.6 cooled 6 melts of about 98 atoms (starting temperature 3500 to 4300 K) at 95 to 120 K/ps, with its pressure corrected to DFT's, to 45% of their starting temperature, and then to 300 K in a few ps. VASP, in r²SCAN+rVV10 without spin, then relaxed each glass's atoms and volume at 0 K. Springs kept the hot anions from pairing. So fast a quench leaves more disorder than a real glass has, and the composition may really crystallise or unmix.", "cell": "Number 5 of 6. One cell's values scatter about the glass's.", "atoms_in_the_cell": {"B": 27, "Na": 3, "O": 60, "Si": 9}, "structure": {"method": "A learned potential's quench, last relaxed in r²SCAN+rVV10 by our DFT code.", "cubic_cell_side_angstrom": 10.917, "positions_angstrom": {"B": [[8.35, 6.15, 1.51], [6.79, 1.03, 0.05], [10.49, 6.18, 7.33], [10.65, 5.63, 9.74], [8.77, 5.12, 5.92], [8.15, 5.64, 10.02], [1.75, 2.54, 7.83], [10.52, 10.6, 5.99], [2.85, 10.41, 2.3], [9.72, 3.81, 4.42], [0.59, 2.04, 0.88], [9.98, 9.37, 3.99], [7.26, 8.68, 7.66], [2.97, 1.55, 0.98], [8.4, 9.0, 9.83], [4.24, 10.23, 4.37], [2.28, 8.4, 9.01], [1.98, 9.91, 5.36], [5.85, 8.91, 5.65], [4.27, 2.51, 8.46], [5.94, 6.24, 9.13], [7.27, 9.74, 1.07], [6.56, 1.35, 8.47], [6.59, 7.58, 2.13], [10.79, 0.82, 8.15], [7.67, 7.34, 5.76], [0.75, 5.17, 3.77]], "Na": [[7.29, 0.53, 5.84], [4.02, 10.65, 7.55], [9.01, 3.26, 8.13]], "O": [[7.14, 5.53, 9.1], [0.65, 5.58, 10.74], [2.19, 7.63, 10.11], [6.96, 0.14, 1.09], [9.68, 8.88, 9.31], [5.22, 1.51, 8.06], [10.46, 8.11, 4.15], [0.11, 6.26, 8.59], [8.26, 9.27, 0.23], [4.12, 2.15, 1.37], [5.34, 4.47, 0.96], [3.17, 5.94, 0.87], [6.37, 9.44, 6.97], [2.85, 5.23, 9.28], [8.72, 3.84, 5.35], [7.33, 8.8, 9.03], [0.13, 6.97, 6.41], [4.41, 2.87, 9.86], [2.85, 1.87, 8.24], [1.33, 9.37, 8.82], [5.4, 6.93, 1.95], [0.47, 1.98, 7.78], [10.77, 0.41, 9.46], [3.32, 8.36, 8.11], [9.65, 3.14, 3.24], [7.74, 6.87, 2.47], [5.48, 6.7, 7.94], [4.66, 8.11, 5.9], [0.81, 4.6, 2.54], [6.74, 0.63, 9.69], [2.83, 0.18, 1.12], [4.34, 3.74, 7.67], [8.05, 7.74, 7.03], [10.78, 4.66, 4.7], [5.25, 6.53, 10.26], [1.89, 2.28, 0.53], [3.21, 6.04, 6.82], [1.43, 6.29, 4.12], [0.32, 9.51, 0.42], [0.17, 0.95, 1.56], [9.5, 5.27, 7.08], [1.89, 8.56, 5.3], [6.63, 8.93, 1.94], [9.38, 5.06, 9.81], [9.93, 9.92, 2.75], [9.32, 5.24, 1.77], [10.09, 0.08, 7.21], [6.59, 2.35, 0.41], [0.92, 10.71, 5.67], [8.11, 6.11, 5.3], [1.74, 3.85, 7.39], [10.58, 3.06, 0.72], [3.98, 10.28, 3.03], [9.59, 10.12, 5.1], [5.51, 10.07, 4.83], [7.91, 6.36, 0.22], [6.86, 8.09, 5.0], [1.63, 9.91, 2.71], [3.21, 10.51, 5.26], [7.59, 1.69, 7.73]], "Si": [[3.08, 4.71, 7.76], [10.31, 4.0, 1.98], [4.8, 5.97, 0.81], [4.17, 7.3, 7.17], [0.75, 7.45, 5.01], [2.22, 6.06, 10.49], [5.11, 2.98, 0.36], [0.05, 9.74, 9.77], [0.29, 10.29, 1.82]]}}, "density": {"method": "The volume that VASP's r²SCAN+rVV10 gave after the learned potential's quench.", "known_error": "It was 4% from the measured density (root mean square) in 45 oxide glasses and dense films.", "g_per_cm3": 2.01}, "thermal_conductivity": {"method": "Calculated by the harmonic theory of Allen and Feldman, in r²SCAN+rVV10 without spin, by our plane-wave PAW DFT code. That relaxed the cell's atoms again at its volume, to 0.003 eV/Å, and found its force constants by perturbation theory, at 500 eV and Γ. They were interpolated to 4×4×4 wavevectors, with the long-ranged forces of the Born charges. A mode's diffusivity sums its couplings to the others by the heat flux, and we gave that sum's delta function a Gaussian's standard deviation of 1.9 meV, which is four spacings of the lower half of the modes. The modes have Bose–Einstein statistics, and the structure is frozen at every temperature. Anharmonicity, the long free paths of sound waves, any electrons' heat and a film's interfaces are left out.", "known_error": "It usually reads low, and it failed its check on films. For about 55 bulk oxide glasses at room temperature, it gave a median 0.8 of the measured value, and 0.65 to 1.1 for eight in ten. About a quarter of those were measured as diffusivities, which we multiplied by our own heat capacities. For 19 oxide and nitride films the median was 0.8 too, but that range was 0.5 to 1.6, and it predicted the changes between one laboratory's films no better than assuming none. In–Zn and In–Ga–Zn oxides read 0.45 to 0.75, and no oxide of Hf or Zr could be checked. Other temperatures are nearly unchecked, and the cold values can be much lower still, as Si₃N₄'s was at 100 K.", "at_300_k_w_per_m_k": 0.571, "along_x_y_and_z_at_300_k_w_per_m_k": [0.608, 0.626, 0.479], "by_temperature_w_per_m_k": {"100 K": 0.296, "150 K": 0.389, "200 K": 0.462, "250 K": 0.521, "300 K": 0.571, "400 K": 0.65, "500 K": 0.709, "600 K": 0.752}}, "dielectric_response": {"method": "Perturbation theory in r²SCAN+rVV10 by our DFT code, on a shifted 2×2×2 mesh, with the ions' part from the harmonic modes at Γ. One soft mode can dominate that part in a cell.", "known_error": "These weren't themselves checked against measurements. In 356 oxide cells both constants were a median 2% above those of a method in VASP, whose static constant erred by about 25% against measured oxides. That one was 1.6 to 1.8 times too high for five of nine films with much La or Zr, and only 0.4 to 0.6 of the four highest measured constants, those of Nb₂O₅, SrTa₂O₆, LaLuO₃ and a bismuth borate.", "electronic_dielectric_constant": 2.14, "static_dielectric_constant": 4.45, "mean_born_charges_e": {"B": 2.18, "Na": 1.12, "O": -1.51, "Si": 3.16}}, "run_times": ["r²SCAN+rVV10 relaxation, perturbation theory with a field and Allen–Feldman sums in our DFT code (99 atoms): 301 s on 16 vCPUs (AMD EPYC)."]}